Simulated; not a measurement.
{"formula": "CaAgZn", "space_group": "C2/m", "property": "plasma frequency and Fermi velocity", "method": {"name": "r²SCAN", "program": "The DFT code and BoltzTraP2 26.3.1", "known_error": "In our tests on 28 metals, its plasma frequencies missed the measured ones by 13% in the median and were mostly too high, most of all in the magnets Fe and FeSn, at 1.7 and 2.6 times the measured."}, "notes": ["BoltzTraP2 interpolated the bands from 3271 irreducible k-points. The sums over the Fermi surface are at 300 K, without spin–orbit coupling. The plasma frequency is Drude's, unscreened. All electrons are taken to have one mean free path λ, which isn't calculated. Correlations that make electrons heavier are left out."], "values": {"plasma_frequency_eV": 5.03, "rms_fermi_velocity_1e5_m_per_s": 6.33, "resistivity_times_mean_free_path_1e-16_ohm_m2": 13.3, "lowest_plasma_frequency_eV": 4.33, "highest_plasma_frequency_eV": 5.9, "resistivity_times_mean_free_path_along_best_axis_1e-16_ohm_m2": 10.3, "resistivity_times_mean_free_path_along_worst_axis_1e-16_ohm_m2": 17.1}, "structure": {"cell": {"a": 10.657, "b": 4.596, "c": 7.346, "beta": 133.28}, "sites": [["Ca", "4i", 0.0513, 0, 0.3045], ["Ag", "4i", 0.3283, 0, 0.2627], ["Zn", "4i", 0.3421, 0, 0.8983]], "relaxed_in": "r²SCAN", "starting_structure": "a calculated one from the Materials Project"}, "ground_state": {"method": "r²SCAN", "program": "dft", "energy_above_hull_meV_per_atom": 3, "magnetic_order": "none"}, "notes_on_the_results": {"notes": ["The plasma frequency is 5.90 eV along b, 4.75 at 20° from a and 4.33 at 20° from the normal to the ab plane, with a root mean square of 5.03. On their own k-mesh, these sums have 0.53 states per eV and atom at the Fermi level.", "The resistivity times λ is 10.3 × 10⁻¹⁶ Ω m² along b, 14.2 at 5° from [10−1] and 17.1 at 22° from [101], with a harmonic mean of 13.3."]}, "run_times": {"this_property": ["r²SCAN single point with band energies (6 atoms, 360 k-points, bands at 163 k-points): 20 s on 4 vCPUs (AMD EPYC).", "r²SCAN single point with band energies, 7 runs (6 atoms, 360 k-points): from 13 s (bands at 320 k-points) to 24 s (bands at 1,635 k-points) on 16 vCPUs (AMD EPYC), summing to 2.0 min.", "BoltzTraP2, band interpolation and Boltzmann transport, 3 runs (6 atoms, 5 bands): from 11 s (163 irreducible k-points) to 16 s (1,166 irreducible k-points) on 4 vCPUs (AMD EPYC), summing to 41 s.", "BoltzTraP2, band interpolation and Boltzmann transport (6 atoms, 5 bands, 3,271 irreducible k-points): 32 s on 32 vCPUs (Intel Xeon).", "Together these used 54 vCPU-minutes."]}}